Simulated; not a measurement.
{"formula": "Ni6In2C", "space_group": "Fm-3m", "property": "optical response and colour of a metal", "method": {"name": "r²SCAN", "program": "dft", "known_error": "In our tests on 21 metals, its reflectance near 633 nm missed the measured one by 4 percentage points in the median, but by 19 to 28 in copper, TiN and AuAl₂, and in an earlier test by 38 in VN."}, "notes": ["The spectrum is that of independent particles, without local fields or spin–orbit coupling. The free electrons' damping isn't calculated, but taken as 0.1 eV. The transitions between bands are smeared by 0.1 eV, and their lifetimes, which would smooth peaks and dips, are left out.", "A reflectance is a flat surface's at normal incidence, and the colour is that of its mirror reflection in daylight. They and ε are means over polarisations. The film is free-standing and has that mean ε, and the sunlight is AM1.5G. The sphere is far smaller than the wavelength, and a value for a range is a mean over photon energy.", "The lowest plasmon is taken as the first energy at which ε₁ rises through zero with an ε₂ under 2, or under 5 if that zero is sharp. The strongest peak of energy loss can lie far higher. Over 8 eV ε₁ often grazes zero, so the plasmon can be many eV wide, and another zero could have counted. Its energy hasn't been tested against measurement."], "caution": "The crystal's structure or ground state is in some doubt; see the notes after the results.", "structure": {"cell": {"a": 7.519}, "sites": [["Ni", "24e", 0.2523, 0, 0], ["In", "8c", 0.25, 0.25, 0.25], ["C", "4a", 0, 0, 0]], "relaxed_in": "r²SCAN", "starting_structure": "a guess, made by putting other elements into another crystal's structure, and relaxing or resizing it with learned potentials"}, "values": {"unscreened_plasma_energy_of_free_electrons_eV": 4.09, "lowest_plasmon_eV": 14.59, "interband_onset_eV": null, "reflectance_percent": {"450 nm": 37, "550 nm": 48, "633 nm": 51, "650 nm": 53}, "permittivity_at_633_nm": {"ε1": -2.7, "ε2": 13}, "interband_ε2": {"0.5 eV": 64, "0.75 eV": 48, "1 eV": 31, "1.25 eV": 21, "1.5 eV": 17, "2 eV": 13, "3 eV": 8.9, "5 eV": 8.0}, "plasmonic_quality_−ε1/ε2_at_633_nm": 0.2, "colour_CIELAB": {"L*": 75, "a*": -2, "b*": 11, "C*": 11}, "sunlight_absorbed_by_an_opaque_piece_percent": 43, "daylight_through_a_10_nm_film_percent": 35, "absorption_of_a_small_sphere_in_water_um2_per_um3": {"400 to 700 nm": 22, "700 to 1350 nm": 6.8}, "mean_interband_ε2_from_800_to_2500_nm": 34}, "ground_state": {"method": "r²SCAN", "program": "dft", "energy_above_hull_meV_per_atom": 0, "magnetic_order": "none"}, "notes_on_the_results": {"notes": ["The mean ε₁ first rises through zero at 2.63 eV, but with an ε₂ of 8.6 that is too damped to count as a plasmon. The lowest zero that is sharp, or has little loss, is the plasmon at 14.59 eV.", "Up to 8 eV, the mean ε₂ of the transitions between bands has local peaks of 13 at 3.6 eV and 13 at 5.4 eV. It is already over 1 at 0.3 eV, the lowest energy that is looked at, so no onset is given. A clear window, in which it stays under 1 just above the plasmon, is looked for only where the plasmon lies under 5 eV.", "Between 0.5 and 5 eV, a small sphere of it in water absorbs with its most prominent peak at 4.60 eV, where its cross-section for each volume is 48 μm² per μm³ and ε is 0.93 + 7.6i. The sphere's plasmon needs ε₁ near −3.5 and a small ε₂.", "The remaining notes are on the crystal's structure and ground state.", "Learned potentials relaxed some other structures of this formula and put them higher, and DFT didn't calculate them, so one may still be lower."]}, "run_times": {"this_property": ["r²SCAN single point with independent-particle optics (9 atoms, 8×8×8 k-mesh, 65 empty bands, k·p interpolation between the k-points): 3.9 min on 4 vCPUs (AMD EPYC)."]}}